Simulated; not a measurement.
{"formula": "C16H8O8Th", "space_group": "C2/c", "property": "band gap", "method": {"name": "HSE06, without phonons or spin–orbit coupling, but for the values that name the coupling", "program": "dft", "known_error": "In our tests on 150 semiconductors to which it gave 1 to 4 eV, HSE06 missed the measured gap by 0.3 eV on average, and was up to about 1 eV too narrow in ionic ones."}, "notes": ["The change that spin–orbit coupling makes to the gap is from HSE06 made self-consistent with it.", "Coordinates of k are in the reciprocal axes of the conventional cell."], "values": {"band_gap_eV": 3.87, "gap_type": "direct", "valence_top_at": "zone-boundary point k = (0, 1, 0)", "conduction_bottom_at": "zone-boundary point k = (0, 1, 0)", "least_direct_gap_eV": 3.87, "band_gap_with_spin_orbit_eV": 3.87, "least_direct_gap_with_spin_orbit_eV": 3.87}, "structure": {"cell": {"a": 11.655, "b": 17.941, "c": 9.182, "beta": 115.55}, "sites": [["Th", "4e", 0, 0.0203, 0.25], ["H", "8f", 0.0914, 0.4298, 0.0516], ["H", "8f", 0.1442, 0.4273, 0.5424], ["H", "8f", 0.1272, 0.1651, 0.7731], ["H", "8f", 0.2489, 0.2295, 0.2663], ["C", "8f", 0.0505, 0.4285, 0.1373], ["C", "8f", 0.0801, 0.4272, 0.4149], ["C", "8f", 0.1107, 0.1279, 0.0479], ["C", "8f", 0.1308, 0.431, 0.3021], ["C", "8f", 0.1816, 0.1914, 0.0221], ["C", "8f", 0.1813, 0.2025, 0.8714], ["C", "8f", 0.2306, 0.0551, 0.6404], ["C", "8f", 0.2502, 0.2391, 0.1507], ["O", "8f", 0.0645, 0.079, 0.938], ["O", "8f", 0.1001, 0.1245, 0.1782], ["O", "8f", 0.1587, 0.0689, 0.4942], ["O", "8f", 0.1928, 0.028, 0.739]], "relaxed_in": "r²SCAN+rVV10", "starting_structure": "a measured one from the Crystallography Open Database"}, "ground_state": {"method": "r²SCAN+rVV10", "program": "dft", "energy_above_hull_meV_per_atom": 185, "band_gap_eV": 3.15, "band_gap_with_spin_orbit_eV": 3.15, "magnetic_order": "none"}, "run_times": {"this_property": ["HSE06 single point with band energies, 2 runs (66 atoms): 26 s (6 k-points, bands at 1 k-point) and 36 s (8 k-points, bands at 3 k-points) on 32 vCPUs (AMD EPYC).", "HSE06+SOC single point with band energies (66 atoms, 6 k-points, bands at 1 k-point): 2.1 min on 32 vCPUs (AMD EPYC).", "Together these used 1.7 vCPU-hours."]}}